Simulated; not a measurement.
{"material": "amorphous Sn₅₄Hf₂₆Si₁₂W₈ oxide", "nominal_atomic_percent": {"Hf": 8.44, "O": 67.53, "Si": 3.9, "Sn": 17.53, "W": 2.6}, "how_its_cells_were_made": "The learned potential PET-MAD-S 1.6 cooled 6 melts of about 101 atoms (starting temperature 3500 to 4500 K) at 77 to 98 K/ps, with its pressure corrected to DFT's, to 45% of their starting temperature, and then to 300 K in a few ps. VASP, in r²SCAN+rVV10 without spin, then relaxed each glass's atoms and volume at 0 K. Springs kept the hot anions from pairing. So fast a quench leaves more disorder than a real glass has, and the composition may really crystallise or unmix.", "cell": "Number 1 of 5. One cell's values scatter about the glass's.", "atoms_in_the_cell": {"Hf": 8, "O": 67, "Si": 4, "Sn": 17, "W": 3}, "structure": {"method": "A learned potential's quench, last relaxed in r²SCAN+rVV10 by our DFT code.", "cubic_cell_side_angstrom": 10.831, "positions_angstrom": {"Hf": [[2.93, 8.92, 1.55], [10.11, 3.37, 3.2], [3.12, 9.98, 8.74], [0.97, 6.25, 1.22], [4.13, 7.21, 9.77], [9.0, 8.21, 6.75], [3.43, 9.4, 5.27], [5.7, 0.8, 4.46]], "O": [[0.25, 7.43, 5.81], [2.75, 0.31, 1.58], [6.23, 1.37, 2.7], [4.56, 0.4, 8.43], [1.63, 3.45, 8.65], [4.9, 8.17, 4.41], [8.76, 7.34, 4.81], [5.12, 10.25, 5.94], [2.64, 2.09, 10.45], [3.64, 9.2, 10.51], [10.01, 3.67, 9.74], [1.27, 1.84, 6.44], [9.1, 10.82, 2.15], [10.6, 4.34, 1.34], [3.51, 5.55, 3.13], [4.77, 5.18, 0.34], [7.45, 8.39, 2.21], [7.78, 5.24, 1.73], [7.13, 0.67, 8.06], [9.23, 1.92, 4.54], [3.02, 7.33, 5.81], [2.22, 4.53, 0.94], [8.75, 2.63, 1.91], [7.43, 2.31, 10.57], [2.13, 7.91, 8.8], [5.0, 3.27, 8.83], [9.9, 3.45, 6.74], [7.31, 10.26, 4.26], [10.14, 8.94, 3.46], [1.43, 7.07, 3.27], [0.5, 0.11, 4.73], [9.33, 10.2, 6.13], [3.51, 5.8, 8.33], [9.98, 6.84, 2.22], [9.13, 7.74, 10.71], [0.8, 8.53, 0.97], [2.44, 9.49, 3.52], [10.48, 0.98, 8.42], [6.0, 7.8, 0.02], [8.85, 6.67, 8.0], [7.95, 5.19, 9.84], [5.64, 4.11, 2.71], [2.21, 9.99, 6.82], [2.96, 7.04, 0.79], [7.47, 4.2, 7.33], [4.58, 8.6, 8.19], [5.89, 6.43, 8.78], [1.36, 10.38, 9.65], [7.73, 8.86, 8.51], [8.05, 4.2, 4.12], [0.94, 2.36, 3.11], [5.09, 4.87, 5.87], [0.05, 1.57, 0.22], [5.02, 1.13, 0.19], [9.89, 10.05, 10.51], [6.98, 10.19, 0.42], [6.36, 6.25, 3.81], [0.3, 5.38, 7.58], [10.57, 5.13, 4.17], [2.15, 4.55, 6.09], [4.91, 9.15, 2.01], [10.59, 8.94, 7.91], [3.72, 2.65, 1.92], [3.63, 0.72, 4.47], [7.0, 8.38, 6.23], [6.35, 2.14, 5.65], [0.46, 6.38, 10.2]], "Si": [[3.57, 1.49, 0.75], [6.26, 8.95, 1.16], [7.01, 4.93, 3.09], [10.81, 0.42, 9.92]], "Sn": [[6.18, 9.78, 7.6], [7.57, 7.19, 9.62], [0.22, 8.36, 9.77], [1.95, 0.72, 3.46], [6.97, 8.21, 4.22], [8.04, 3.05, 5.78], [4.42, 6.27, 4.74], [0.32, 10.77, 6.85], [1.02, 3.25, 10.66], [5.92, 1.63, 9.28], [9.51, 8.86, 1.52], [1.89, 6.56, 7.28], [8.63, 3.98, 0.42], [9.35, 10.72, 4.17], [7.55, 1.05, 1.33], [5.38, 4.82, 7.8], [9.25, 4.78, 8.26]], "W": [[1.03, 3.52, 7.0], [10.63, 6.97, 4.04], [4.04, 4.47, 1.75]]}}, "density": {"method": "The volume that VASP's r²SCAN+rVV10 gave after the learned potential's quench.", "known_error": "It was 4% from the measured density (root mean square) in 45 oxide glasses and dense films.", "g_per_cm3": 6.77}, "thermal_conductivity": {"method": "Calculated by the harmonic theory of Allen and Feldman, in r²SCAN+rVV10 without spin, by our plane-wave PAW DFT code. That relaxed the cell's atoms again at its volume, to 0.003 eV/Å, and found its force constants by perturbation theory, at 500 eV and Γ. They were interpolated to 4×4×4 wavevectors, with the long-ranged forces of the Born charges. A mode's diffusivity sums its couplings to the others by the heat flux, and we gave that sum's delta function a Gaussian's standard deviation of 1.2 meV, which is four spacings of the lower half of the modes. The modes have Bose–Einstein statistics, and the structure is frozen at every temperature. Anharmonicity, the long free paths of sound waves, any electrons' heat and a film's interfaces are left out.", "known_error": "It usually reads low, and it failed its check on films. For about 55 bulk oxide glasses at room temperature, it gave a median 0.8 of the measured value, and 0.65 to 1.1 for eight in ten. About a quarter of those were measured as diffusivities, which we multiplied by our own heat capacities. For 19 oxide and nitride films the median was 0.8 too, but that range was 0.5 to 1.6, and it predicted the changes between one laboratory's films no better than assuming none. In–Zn and In–Ga–Zn oxides read 0.45 to 0.75, and no oxide of Hf or Zr could be checked. Other temperatures are nearly unchecked, and the cold values can be much lower still, as Si₃N₄'s was at 100 K.", "at_300_k_w_per_m_k": 0.686, "along_x_y_and_z_at_300_k_w_per_m_k": [0.68, 0.682, 0.695], "by_temperature_w_per_m_k": {"100 K": 0.371, "150 K": 0.495, "200 K": 0.581, "250 K": 0.642, "300 K": 0.686, "400 K": 0.74, "500 K": 0.771, "600 K": 0.79}}, "dielectric_response": {"method": "Perturbation theory in r²SCAN+rVV10 by our DFT code, on a shifted 2×2×2 mesh, with the ions' part from the harmonic modes at Γ. One soft mode can dominate that part in a cell.", "known_error": "These weren't themselves checked against measurements. In 356 oxide cells both constants were a median 2% above those of a method in VASP, whose static constant erred by about 25% against measured oxides. That one was 1.6 to 1.8 times too high for five of nine films with much La or Zr, and only 0.4 to 0.6 of the four highest measured constants, those of Nb₂O₅, SrTa₂O₆, LaLuO₃ and a bismuth borate.", "electronic_dielectric_constant": 3.99, "static_dielectric_constant": 14.2, "mean_born_charges_e": {"Hf": 4.84, "O": -2.12, "Si": 3.49, "Sn": 4.23, "W": 5.72}}, "notes_on_the_results": {"remarks": ["One melt gave no relaxation. The relaxation stalled."]}, "run_times": ["r²SCAN+rVV10 relaxation, perturbation theory with a field and Allen–Feldman sums in our DFT code (99 atoms): 649 s on 16 vCPUs (AMD EPYC)."]}